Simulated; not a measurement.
{"formula": "Cu3Si", "space_group": "C2/m", "property": "Bader charges", "method": {"name": "r²SCAN, with Bader's analysis of the density", "program": "our DFT code", "known_error": "In our tests on over 100 crystals, our DFT code's and VASP's mean charges of an element differed by 0.01 e in the median, and by about 0.3 e at most, in perchlorates, where our DFT code's match a calculation with all the electrons."}, "notes": ["A Bader charge is not an oxidation state: in a salt it's usually smaller, and in an alloy it also counts how the atoms share the space.", "Our own script averages the atoms' charges, and gives any maximum of the density on a bond between two like atoms of a non-metal or metalloid to those atoms.", "Electrons between the atoms, as in an electride, count as an atom's unless the density has a maximum there."], "caution": "The crystal's structure or ground state is in some doubt; see the notes after the results.", "structure": {"cell": {"a": 8.354, "b": 2.612, "c": 4.361, "beta": 101.47}, "sites": [["Cu", "2a", 0, 0, 0], ["Cu", "4i", 0.2438, 0, 0.7443], ["Si", "2d", 0, 0.5, 0.5]], "relaxed_in": "r²SCAN", "starting_structure": "a calculated one from the Alexandria database"}, "values": {"mean_charges_e": {"Cu": -0.01, "Si": 0.04}, "mean_basin_volumes_Å3": {"Cu": 11.2, "Si": 13.0}}, "ground_state": {"method": "r²SCAN", "program": "our DFT code", "energy_above_hull_meV_per_atom": 75, "magnetic_order": "none"}, "notes_on_the_results": {"notes": ["The remaining notes are on the crystal's structure and ground state.", "Another structure of this formula, one built by analogy in space group Pmmn, lies 62 meV per atom below the crystal."]}, "run_times": {"this_property": ["Our DFT code, r²SCAN single point with Bader charges (4 atoms, 5,184 k-points): 16 s on 16 vCPUs (AMD EPYC)."]}}